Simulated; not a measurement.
{"formula": "NiCu6", "space_group": "R-3m", "property": "relaxed structure and formation energy", "method": {"name": "r²SCAN", "program": "dft", "known_error": "On alloys and other crystals with few anions or none in our tests, it missed measured formation enthalpies by 0.05 eV per atom and volumes by 1.5% on average. Its competing phases and elements may have used any of our builds. Put on one zero, their energies agreed within 0.13 meV per atom in nine of ten, but about one magnetic run in fifty ended in another state."}, "notes": ["A learned potential took the relaxation's first steps, and DFT finished it. No distortion of lower symmetry was looked for, except any that an order of spins or orbitals brings, so the crystal may be unstable against one.", "The hull is built from a list of measured and predicted phases of these elements, in the same method. Most of those were relaxed by a learned potential and then loosely by DFT, which in a few left the potential's cell as it was.", "In our tests the cohesive energies of 22 transition metals missed by 0.4 eV per atom on average, and a compound carries its elements' errors in proportion.", "The states at the Fermi level are averaged over about 0.1 eV.", "A label such as Cu1 counts that element's sites, in the structure's order.", "The formation energy is relative to ferromagnetic fcc Ni and fcc Cu.", "Our list of phases has no other structure of this formula, so none was compared."], "structure": {"cell": {"a": 3.998, "c": 17.146}, "sites": [["Ni", "3a", 0, 0, 0], ["Cu", "6c", 0, 0, 0.1424], ["Cu", "6c", 0, 0, 0.2856], ["Cu", "6c", 0, 0, 0.4274]], "relaxed_in": "r²SCAN", "before_relaxation": {"source": "a calculated one from the Alexandria database", "space_group": "R-3m", "cell": {"a": 4.051, "c": 17.381}, "sites": [["Ni", "3a", 0, 0, 0], ["Cu", "6c", 0, 0, 0.1422], ["Cu", "6c", 0, 0, 0.2855], ["Cu", "6c", 0, 0, 0.4274]]}}, "values": {"formation_energy_eV_per_atom": 0.05, "energy_above_hull_meV_per_atom": 50, "cohesive_energy_eV_per_atom": 3.95, "band_gap_eV": 0.0, "states_at_fermi_level_per_eV_per_atom": 0.36, "unenhanced_sommerfeld_coefficient_mJ_per_K2_per_mol_of_atoms": 0.85, "density_g_per_cm3": 9.24, "volume_Å3_per_atom": 11.3, "magnetic_order": "none", "dimensions_of_bonding": 3, "is_polar": false, "nearest_neighbours_Å": {"Cu–Cu": 2.43, "Ni–Cu": 2.44}, "neighbours": {"Ni": "14 Cu (2 at 2.44, 6 at 2.45 and 6 at 2.82 Å)", "Cu1": "1 Ni at 2.44 Å and 13 Cu (7 at 2.45 to 2.46 and 6 at 2.82 to 2.84 Å)", "Cu2": "11 Cu (5 at 2.43 to 2.46 and 6 at 2.82 to 2.83 Å) and 3 Ni at 2.45 Å", "Cu3": "11 Cu (8 at 2.43 to 2.49 and 3 at 2.84 Å) and 3 Ni at 2.82 Å"}, "shortest_distances_of_other_pairs_Å": {"Ni–Ni": 4.0}, "lowest_mixture_of_other_formulas": [{"formula": "Cu", "share_of_atoms": 0.857}, {"formula": "Ni", "share_of_atoms": 0.143}], "energy_above_that_mixture_meV_per_atom": 50}, "notes_on_the_results": {"notes": ["The relaxed crystal is itself among the listed phases, one from Alexandria.", "No lower state came from starting with parallel or opposed spins."]}, "run_times": {"relaxation_and_ground_state": ["The learned potential PET-OMat, first guess at the structure, which DFT may not use (7 atoms): 8 s on 4 vCPUs (AMD EPYC).", "r²SCAN single point, 9 runs: from 7 s (7 atoms, 392 k-points, spin-polarised, light settings) to 29 s (14 atoms, 196 k-points, spin-polarised, light settings) on 4 vCPUs, summing to 2.1 min.", "r²SCAN relaxation (7 atoms, 500 k-points, 6 steps): 7 s on 4 vCPUs (AMD EPYC 9R45).", "r²SCAN single point with band energies (7 atoms, 675 k-points, bands at 266 k-points): 16 s on 4 vCPUs (Intel Xeon 6975P-C).", "Together these used 11 vCPU-minutes."]}}